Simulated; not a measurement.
{"series": "addition to dangling bonds, as the face changes (reaction: C₂H₂(g) → C₂H₂*; crystal: Si; cover of the other sites: H)", "what_changes": "the face", "about": "These values are gathered from the members' own records, and the series may have further members that aren't given here. A pair of members is compared in the methods that have both. The methods disagree on it if two put it in opposite orders, each by more than any stated margin, and it's otherwise too close to tell if one is within that margin. Signs are counted likewise. A percentage is null where the mean size is within the margin. Agreement between methods doesn't show that they're right.", "quantities": [{"quantity": "the barrier from the lowest earlier minimum on the surface to the saddle, in eV"}, {"quantity": "the reaction energy, in eV", "methods_and_checks": [{"for": ["(001)-2×1 with rebonded SB steps, at two neighbouring rebonded atoms at a step's foot (bare Si and bare Si)", "(001)-2×1 with unrebonded SB steps, at two neighbouring atoms of a step's edge (bare Si and bare Si)"], "about": "Plane-wave PAW DFT on slabs in the DFT code, with no zero-point terms. A learned potential proposed the structures, r²SCAN+rVV10 converged them, and any other method is a single point on those. This sort of step missed our check against measurements. Against the measured activation energy of acetylene's sticking on Si(001), with zero-point terms added and the lowest of our mechanisms, r²SCAN+rVV10 was 0.50 eV too low (311% of its size). On the same structures the error was 0.48 eV (302%) in HSE06-D3(BJ), 0.41 eV (255%) in rev-vdW-DF2, 0.01 eV (6%) in RPBE. An apparent activation energy of sticking is only a rough measure of the saddle's energy from the gas. RPBE has no dispersion term, so can put a state that dispersion binds, as it does a large adsorbed molecule, far too high. The methods' agreement is therefore also counted without it."}, {"for": ["(001)-2×1, at the two atoms of one dimer (bare Si and bare Si)"], "about": "Plane-wave PAW DFT on slabs in the DFT code, with no zero-point terms. A learned potential proposed the structures, r²SCAN+rVV10 converged them, and any other method is a single point on those. This sort of step missed our check against measurements. Against the measured activation energy of acetylene's sticking on Si(001), with zero-point terms added and the lowest of our mechanisms, r²SCAN+rVV10 was 0.50 eV too low (311% of its size). On the same structures the error was 0.48 eV (302%) in HSE06-D3(BJ), 0.41 eV (255%) in rev-vdW-DF2, 0.01 eV (6%) in RPBE. An apparent activation energy of sticking is only a rough measure of the saddle's energy from the gas. RPBE has no dispersion term, so can put a state that dispersion binds, as it does a large adsorbed molecule, far too high. The methods' agreement is therefore also counted without it. A value “on a cluster” is a hybrid's on the slab, corrected to the named method on a cluster that is cut from it, and so isn't independent of that hybrid's."}], "members": [{"member": "(001)-2×1 with rebonded SB steps, at two neighbouring rebonded atoms at a step's foot (bare Si and bare Si)", "note": "Its own record lists a doubt. Its barrier counts from a state that already has one of the new bonds, so its saddle is only the later part's.", "r²SCAN+rVV10": -3.35, "HSE06-D3(BJ)": -3.41, "rev-vdW-DF2": -3.3, "RPBE": -2.85, "ωB97M-V": -3.53}, {"member": "(001)-2×1 with unrebonded SB steps, at two neighbouring atoms of a step's edge (bare Si and bare Si)", "note": "Its own record lists a doubt. Its barrier counts from a state that already has one of the new bonds, so its saddle is only the later part's.", "r²SCAN+rVV10": -3.35, "HSE06-D3(BJ)": -3.45, "rev-vdW-DF2": -3.32, "RPBE": -2.67}, {"member": "(001)-2×1, at the two atoms of one dimer (bare Si and bare Si)", "r²SCAN+rVV10": -3.14, "CCSD(T) on a cluster": -2.94, "HSE06-D3(BJ)": -3.2, "rev-vdW-DF2": -2.88, "RPBE": -2.48, "ωB97M-V on a cluster": -3.08}], "agreement": {"margin": 0.03, "all methods but RPBE and CCSD(T) on a cluster and ωB97M-V on a cluster": {"on_each_member's_sign": {"agree": 3, "disagree": 0}, "on_each_pair's_order": {"agree": 2, "disagree": 0, "too_close_to_tell": 1}}, "all methods": {"on_each_member's_sign": {"agree": 3, "disagree": 0}, "on_each_pair's_order": {"agree": 2, "disagree": 1}}, "HSE06-D3(BJ) against r²SCAN+rVV10": {"on_each_member's_sign": {"agree": 3, "disagree": 0}, "on_each_pair's_order": {"agree": 2, "disagree": 0, "too_close_to_tell": 1}, "mean_difference": -0.0733, "mean_absolute_difference_as_percent_of_the_mean_size": 2.2, "mean_absolute_difference_in_changes_between_members_as_percent_of_their_mean_size": 19.0}, "rev-vdW-DF2 against r²SCAN+rVV10": {"on_each_member's_sign": {"agree": 3, "disagree": 0}, "on_each_pair's_order": {"agree": 2, "disagree": 0, "too_close_to_tell": 1}, "mean_difference": 0.113, "mean_absolute_difference_as_percent_of_the_mean_size": 3.5, "mean_absolute_difference_in_changes_between_members_as_percent_of_their_mean_size": 109.5}, "RPBE against r²SCAN+rVV10": {"on_each_member's_sign": {"agree": 3, "disagree": 0}, "on_each_pair's_order": {"agree": 2, "disagree": 0, "too_close_to_tell": 1}, "mean_difference": 0.613, "mean_absolute_difference_as_percent_of_the_mean_size": 18.7, "mean_absolute_difference_in_changes_between_members_as_percent_of_their_mean_size": 85.7}}}]}